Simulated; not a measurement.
{"formula": "Nb3Mo2Ir", "space_group": "Cmmm", "property": "orbital make-up of the electronic states", "method": {"name": "r²SCAN, with Löwdin's projections of the states", "program": "our DFT code", "known_error": "In our tests on 61 crystals, our DFT code and VASP agreed within 0.05 eV on a centre and 1 point on a share nine times in ten, but another choice of orbitals often changes a share by 10 to 60% of itself, and typically moves a centre by 0.1 eV, or by 0.3 for an early metal's d and 0.7 for a metal's p."}, "notes": ["Our DFT code projects the states on free atoms' orbitals, made orthogonal by Löwdin's method, and our own script averages over energy, so counts and shares are approximate.", "A shell's centre is the mean energy of the middle 80% of its filled states, over all its element's atoms, and its marks are the means around their 10% and 90% points. Its count includes its share of the bonds, so a formally empty shell has one too.", "Energies are from the Fermi level, and states are counted down to −12 eV, or −17 for Nb 4d and Mo 4d. A shell may have gaps between its marks, so its centre is a mean and needn't be a level. Weight in a distant band can pull a mark far out, and the centre too.", "Densities of states are of both spins, and are converged to about 5%, except beside narrow peaks and in dips. Those at the Fermi level are averaged over about 0.1 eV, so beside a steep edge they take in its tail.", "The rest of the states lies in shells that aren't named, such as most elements' outer s, or in no orbital, as between the atoms. Most metals' empty p shells aren't projected on, so their neighbours' counts and shares take in part of that weight.", "These states are calculated without spin–orbit coupling, which would split Ir 5d."], "values": {"filled_shells": {"Nb 4d": {"electrons_per_atom": 4.1, "centre_eV": -2.77, "lower_mark_eV": -4.9, "upper_mark_eV": -0.9}, "Mo 4d": {"electrons_per_atom": 5.3, "centre_eV": -2.33, "lower_mark_eV": -4.3, "upper_mark_eV": -0.8}, "Ir 5d": {"electrons_per_atom": 7.8, "centre_eV": -3.77, "lower_mark_eV": -5.0, "upper_mark_eV": -1.5}}, "states_at_the_fermi_level_per_eV_per_atom": 0.43, "mean_states_per_eV_per_atom_in_ranges_from_the_fermi_level": {"−1.5 to 0 eV": 0.82, "−0.3 to 0 eV": 0.46, "0 to 0.3 eV": 0.45, "0 to 1.5 eV": 0.83}, "shares_at_the_fermi_level_percent": {"Nb 4d": 37, "Mo 4d": 30, "Ir 5d": 17, "the rest": 16}, "states_at_the_fermi_level_per_eV_per_atom_of_its_element": {"Nb 4d": 0.31, "Mo 4d": 0.39, "Ir 5d": 0.43}}, "structure": {"cell": {"a": 4.522, "b": 13.5, "c": 3.238}, "sites": [["Nb", "2a", 0, 0, 0], ["Nb", "4i", 0, 0.331, 0], ["Mo", "4j", 0, 0.164, 0.5], ["Ir", "2c", 0.5, 0, 0.5]], "relaxed_in": "r²SCAN", "starting_structure": "a calculated one from the Alexandria database"}, "ground_state": {"method": "r²SCAN", "program": "our DFT code", "energy_above_hull_meV_per_atom": 11, "magnetic_order": "none"}, "notes_on_the_results": {"notes": ["Within 1.5 eV of the Fermi level the density of states, per eV and atom and averaged over about 0.1 eV, is highest (1.38) at −1.35 eV. Within 1.5 eV of the Fermi level it is lowest (0.42) at +0.05 eV."]}, "run_times": {"this_property": ["Our DFT code, r²SCAN single point with density of states (6 atoms, 704 k-points, 4,500-point k-mesh for the density of states): 20 s on 16 vCPUs (AMD EPYC)."]}}